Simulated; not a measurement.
{"formula": "Zr8Co2Ni", "space_group": "C2/m", "property": "Bader charges", "method": {"name": "r²SCAN, with Bader's analysis of the density", "program": "our DFT code", "known_error": "In our tests on over 100 crystals, our DFT code's and VASP's mean charges of an element differed by 0.01 e in the median, and by about 0.3 e at most, in perchlorates, where our DFT code's match a calculation with all the electrons."}, "notes": ["Sites are numbered by element in the order of the structure's list, and are given only where an element's atoms differ by 0.05 e or more.", "A Bader charge is not an oxidation state: in a salt it's usually smaller, and in an alloy it also counts how the atoms share the space.", "Our own script averages the atoms' charges, and gives any maximum of the density on a bond between two like atoms of a non-metal or metalloid to those atoms.", "Electrons between the atoms, as in an electride, count as an atom's unless the density has a maximum there.", "The remaining notes are on the crystal's structure and ground state.", "r²SCAN puts the magnetic metals Cr, Fe and Co too low in energy beside many of their compounds, so one that has been made can seem unstable, most of all where that element is among its competing phases."], "caution": "The crystal's structure or ground state is in some doubt; see the notes after the results.", "structure": {"cell": {"a": 16.581, "b": 4.637, "c": 5.957, "beta": 110.47}, "sites": [["Zr", "4i", 0.0911, 0, 0.4701], ["Zr", "4i", 0.1758, 0, 0.0098], ["Zr", "4i", 0.3, 0, 0.6553], ["Zr", "4i", 0.4687, 0, 0.2205], ["Co", "4i", 0.3316, 0, 0.2621], ["Ni", "2a", 0, 0, 0]], "relaxed_in": "r²SCAN", "starting_structure": "a calculated one from the Alexandria database"}, "values": {"mean_charges_e": {"Zr": 0.8, "Co": -2.16, "Ni": -2.01}, "charges_of_unlike_sites_e": {"Zr1": 0.76, "Zr2": 0.97, "Zr3": 0.62, "Zr4": 0.86}, "mean_basin_volumes_Å3": {"Zr": 18.3, "Co": 22.1, "Ni": 23.8}, "electrons_outside_the_atoms_per_formula_unit": 0.09}, "ground_state": {"method": "r²SCAN", "program": "our DFT code", "energy_above_hull_meV_per_atom": 88, "magnetic_order": "antiferromagnetic", "kind_of_order_is_decided_in_this_method": false}, "notes_on_the_results": {"notes": ["The density has maxima away from the nuclei, whose 0.09 electrons per formula unit belong to no atom.", "The remaining notes are on the crystal's structure and ground state.", "The magnetic order is undecided, since the lowest states are too close to rank with confidence. DFT often gives a metal weak moments that the real one lacks, so this one's may not be real."]}, "run_times": {"this_property": ["Our DFT code, r²SCAN single point with Bader charges (22 atoms, 225 k-points, spin-polarised): 2.3 min on 16 vCPUs (Intel Xeon)."]}}